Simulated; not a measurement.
{"material": "amorphous Ge₂₃Sb₂₂Sn₈Se₄₇", "family": "selector and phase-change alloys", "design": {"base": "Se", "second": "Sn", "second_percent": 8, "third": "Sb", "third_percent": 22, "fourth": "Ge", "fourth_percent": 23}, "nominal_atomic_percent": {"Ge": 23.0, "Sb": 22.0, "Se": 47.0, "Sn": 8.0}, "method": "One cell of this glass, which learned potentials quenched from the melt and DFT then relaxed. One cell's values scatter about the glass's. The melts were cooled under a load, which was chosen to bring six trial glasses near their measured densities. So fast a quench leaves more disorder than a real glass has, and the composition may really crystallise or unmix. VASP then calculated the cells in r²SCAN+rVV10 at one k-point, without spin. A cell counts as relaxed if no force is over 0.15 eV/Å. A learned potential proposes how the ions follow a strain or a field, and directions in which it slides are pinned. That can leave one cell's modulus a fifth too high. The moduli are Voigt's averages, an upper bound. Neighbours are counted within 0.4 Å of the sum of their covalent radii but not across four-membered rings, and their means are over the atoms. The mean bond length averages each kind of bond's median. The formation energy is from the elements' crystals and molecules, whose runs had their own cutoff and k-meshes, with no correction. The electrons' responses are plain r²SCAN's. The spectrum is of independent electrons on a finer mesh, with the empty bands raised by HSE06's shift. Tauc's line is fitted where α is 100,000 to 400,000 per cm. The index is at 1550 nm, from that spectrum alone. The index leaves out the defects' absorption, below the Tauc gap or under 0.25 eV in r²SCAN. A nearly gapless cell's index can be a fifth from the others'.", "check_against_measurements": {"summary": "Against measurements on chalcogenide films and glasses, this method's mean error, and its root-mean-square error in a change, were: density 3% low and 4% (32 cases, and 1 with no value); Young's modulus 14% low and 20% (32 cases); index 7% high and 11% (18 cases); dielectric constant κ 4% high and 24% (8 cases, and 2 with no value); Tauc gap 22% low and 29% (27 cases). Over amorphous materials of all sorts, they were 1% high and 2% for 50 bond lengths, and 1% high and 13% for 53 coordination numbers. Between like materials the Tauc gap did no better than predicting no change. There were too few cases to judge dielectric constant κ. No formation energy or thermal conductivity was compared.", "properties": {"density": {"bar": "met", "least_change_taken_as_resolved": "10%"}, "Young's modulus": {"bar": "missed, with an error in a change of 20%, against a bar of 13% and 44% for predicting no change", "least_change_taken_as_resolved": "22%"}, "refractive index": {"bar": "missed, with an error in a change of 11%, against a bar of 3.5% and 22% for predicting no change", "least_change_taken_as_resolved": "13%"}, "mean bond length": {"bar": "missed, with an error in a change of 2.7% among films, against a bar of 2% and 22% for predicting no change", "least_change_taken_as_resolved": "4%"}, "mean coordination number": {"bar": "missed, with an error in a change of 13% (15% among films), against a bar of 10% and 69% for predicting no change", "least_change_taken_as_resolved": "17%"}}, "failed": {"Tauc gap, between like materials": "an error in a change of 29%, against a bar of 9% and 24% for predicting no change"}}, "doubts": ["Its gap in r²SCAN is under 0.25 eV on the spectrum's finer mesh, and defect levels often inflate such a cell's ε∞, which here is 13.1."], "atoms_in_the_cell": {"Ge": 23, "Sb": 22, "Se": 47, "Sn": 8}, "density_g_per_cm3": 5.207, "youngs_modulus_gpa": 29.591, "mean_coordination": 2.88, "mean_bond_length_angstrom": 2.61, "formation_energy_ev_per_atom": -0.151, "static_dielectric_constant": 27.082, "refractive_index": 4.008, "tauc_gap_ev": 0.855, "bulk_modulus_gpa": 21.965, "shear_modulus_gpa": 11.6, "electronic_dielectric_constant": 13.142, "hse06_gap_between_levels_at_gamma_ev": 0.597, "failures": [], "structure_from_the_learned_potential": {"cubic_cell_side_angstrom": 14.201, "positions_angstrom": {"Ge": [[6.739, 7.285, 9.923], [7.1, 12.14, 7.309], [11.669, 8.55, 4.005], [5.57, 12.606, 11.367], [2.031, 14.145, 4.953], [10.912, 4.674, 10.603], [5.928, 9.594, 9.24], [8.276, 13.717, 8.879], [13.478, 3.361, 8.762], [7.453, 7.619, 1.863], [6.275, 0.083, 4.47], [6.117, 5.283, 1.794], [11.2, 0.621, 9.226], [4.36, 6.267, 5.76], [10.389, 9.726, 2.161], [13.811, 1.32, 7.32], [2.212, 12.441, 12.17], [4.991, 0.332, 0.484], [4.103, 13.08, 4.055], [12.741, 2.859, 1.145], [2.062, 9.014, 12.199], [13.163, 7.764, 0.419], [12.587, 6.809, 8.152]], "Sb": [[1.377, 5.073, 8.472], [4.843, 3.687, 12.575], [2.304, 9.623, 3.904], [3.668, 3.38, 3.312], [0.696, 9.149, 9.913], [12.314, 10.449, 10.208], [0.99, 2.148, 3.891], [1.28, 8.726, 6.506], [1.724, 5.591, 0.212], [0.339, 0.858, 1.402], [4.395, 6.309, 13.71], [12.317, 2.325, 10.97], [2.973, 3.028, 0.469], [0.038, 11.383, 1.211], [9.779, 1.136, 3.224], [6.854, 10.996, 2.5], [3.506, 10.832, 8.476], [14.186, 6.184, 6.14], [11.047, 9.032, 8.027], [13.934, 6.508, 10.431], [7.521, 4.415, 8.35], [1.871, 5.615, 3.082]], "Se": [[0.694, 12.2, 5.158], [7.958, 12.713, 5.157], [12.101, 10.126, 0.337], [9.709, 7.824, 0.796], [5.384, 5.358, 9.485], [10.864, 8.528, 11.153], [10.421, 6.769, 4.809], [1.288, 8.795, 0.252], [12.849, 4.422, 2.91], [6.155, 9.267, 0.645], [9.271, 11.736, 1.656], [3.341, 0.266, 12.649], [6.057, 1.886, 5.958], [3.894, 7.35, 3.561], [14.195, 12.381, 12.974], [10.42, 2.134, 0.909], [12.466, 9.83, 5.828], [9.484, 1.105, 7.593], [1.889, 12.648, 9.817], [8.641, 3.528, 10.733], [3.668, 10.723, 12.773], [7.253, 9.8, 7.24], [2.399, 3.375, 10.897], [11.423, 4.604, 8.052], [3.285, 4.239, 6.048], [12.701, 1.469, 5.213], [3.607, 12.841, 1.732], [9.958, 13.129, 10.527], [7.363, 7.293, 12.25], [12.921, 13.471, 8.217], [13.703, 8.052, 2.871], [4.877, 12.948, 7.672], [9.501, 3.316, 4.682], [6.731, 13.005, 13.568], [13.161, 4.114, 13.389], [7.154, 3.779, 0.12], [6.714, 5.944, 5.759], [7.882, 9.0, 3.823], [8.707, 6.693, 8.691], [2.005, 1.095, 7.144], [3.613, 7.793, 7.428], [7.22, 0.977, 2.448], [12.597, 13.373, 2.105], [7.309, 10.946, 10.663], [6.674, 0.644, 10.254], [4.425, 10.82, 4.837], [3.527, 7.318, 11.432]], "Sn": [[12.276, 12.975, 4.928], [8.862, 9.632, 12.761], [0.802, 2.09, 12.644], [6.853, 3.735, 4.147], [8.453, 0.737, 12.351], [10.263, 5.096, 2.656], [9.037, 5.2, 12.931], [3.455, 0.988, 9.819]]}}, "structure_relaxed_by_dft": {"cubic_cell_side_angstrom": 14.217, "positions_angstrom": {"Ge": [[6.589, 7.327, 9.974], [7.163, 12.105, 7.336], [11.667, 8.629, 3.969], [5.682, 12.749, 11.446], [2.092, 14.131, 4.887], [10.891, 4.688, 10.419], [5.805, 9.661, 9.377], [8.323, 13.745, 8.838], [14.125, 3.066, 9.3], [7.456, 7.762, 1.773], [6.354, 14.192, 4.587], [6.213, 5.486, 1.886], [11.301, 0.652, 9.129], [4.334, 6.275, 5.749], [10.54, 9.82, 2.033], [14.095, 1.221, 7.613], [2.374, 12.343, 12.158], [4.958, 0.28, 0.559], [4.173, 13.002, 4.037], [12.681, 2.791, 1.141], [2.018, 8.887, 12.153], [13.377, 7.754, 0.405], [12.345, 6.828, 8.134]], "Sb": [[1.25, 5.257, 8.444], [5.032, 4.012, 12.76], [2.263, 9.547, 3.877], [3.558, 3.294, 3.183], [0.611, 9.143, 9.879], [12.277, 10.464, 10.267], [0.928, 2.188, 4.028], [1.193, 8.744, 6.525], [1.754, 5.627, 0.278], [0.28, 0.829, 1.592], [4.44, 6.564, 14.002], [12.22, 2.369, 11.091], [2.907, 3.017, 0.254], [0.109, 11.444, 1.191], [9.781, 1.261, 3.375], [6.992, 11.126, 2.485], [3.568, 10.906, 8.266], [14.026, 6.23, 6.142], [10.963, 9.183, 8.048], [13.752, 6.553, 10.423], [7.461, 4.622, 8.086], [1.753, 5.53, 3.156]], "Se": [[0.726, 12.242, 5.214], [8.091, 12.607, 5.186], [12.21, 10.16, 0.241], [9.753, 7.861, 0.794], [5.327, 5.398, 9.411], [10.778, 8.46, 10.998], [10.417, 6.84, 4.783], [1.433, 8.873, 0.306], [12.814, 4.392, 2.865], [6.277, 9.516, 0.55], [9.409, 11.864, 1.667], [3.397, 0.196, 12.71], [6.043, 1.632, 6.164], [3.818, 7.312, 3.537], [0.126, 12.286, 12.898], [10.358, 2.087, 0.954], [12.467, 9.917, 5.816], [9.569, 0.998, 7.467], [1.993, 12.623, 9.787], [8.589, 3.568, 10.719], [3.795, 10.527, 12.5], [7.077, 9.767, 7.306], [1.978, 2.828, 10.586], [11.065, 4.754, 7.968], [3.361, 4.184, 5.962], [12.7, 1.667, 5.758], [3.648, 12.682, 1.723], [9.989, 13.237, 10.515], [7.303, 7.307, 12.287], [13.061, 13.331, 8.286], [13.72, 8.024, 2.905], [4.96, 13.046, 7.515], [9.38, 3.51, 4.672], [6.845, 13.2, 13.579], [13.194, 3.957, 13.341], [7.125, 3.893, 0.16], [6.729, 6.091, 5.734], [7.86, 9.051, 3.782], [8.595, 6.812, 8.792], [2.235, 1.039, 7.095], [3.537, 7.772, 7.421], [7.29, 0.91, 2.549], [12.598, 13.326, 2.194], [7.325, 11.001, 10.671], [6.744, 0.691, 10.228], [4.36, 10.742, 4.908], [3.24, 7.012, 11.446]], "Sn": [[12.332, 13.123, 5.33], [8.844, 9.621, 12.737], [0.788, 1.707, 12.765], [6.641, 3.736, 4.15], [8.64, 0.959, 12.228], [10.173, 5.192, 2.627], [9.119, 5.233, 12.795], [3.596, 0.734, 9.576]]}}, "run_times": ["melt and quench on a learned NEP in LAMMPS, and an anneal on PET-MAD-S 1.6, 6 runs (100 atoms): 709 to 2,722 s each on 4 vCPUs (AMD EPYC, Intel Xeon).", "r²SCAN+rVV10 relaxation in VASP, 6 runs (100 atoms): 642 to 1,626 s each on 16 vCPUs (AMD EPYC, Intel Xeon).", "r²SCAN response to a field in VASP, 4 runs (100 atoms): 1,612 to 3,175 s each on 16 vCPUs (AMD EPYC, Intel Xeon).", "r²SCAN+rVV10 force constants in VASP, 3 runs (100 atoms): 409 to 612 s each on 16 vCPUs (AMD EPYC).", "r²SCAN+rVV10 elastic constants in VASP, 6 runs (100 atoms): 861 to 1,594 s each on 16 vCPUs (AMD EPYC, Intel Xeon).", "HSE06 levels in VASP, 4 runs (100 atoms): 160 to 326 s each on 16 vCPUs (AMD EPYC).", "r²SCAN optical spectrum in VASP, 4 runs (100 atoms): 430 to 587 s each on 16 vCPUs (AMD EPYC, Intel Xeon)."]}